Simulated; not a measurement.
{"step": "CH2OH* → CHOH* + H*", "face": "Al₃Ta(110)", "about": "Part of a network of reactions for the thermal atomic layer deposition of Al3Ta on itself. The slab was cut from the crystal at rev-vdW-DF2's lattice (a = 3.846, c = 8.550 Å), and is 8.1 Å thick, with its lowest 57% of atoms held and Al outermost. In rev-vdW-DF2 it had the lowest surface energy of 23 endings of 9 low-index faces that aren't polar, each in its smallest cell, at chemical potentials midway between those of the film's equilibria with its two neighbouring solids. In rev-vdW-DF2's tests of this slab with Cl, CO and an adatom, a finer k-mesh than the energies' moved an energy of adsorption by up to 0.01 eV (0.7%), a wider cell (where the site was the same) by 0.01 eV (0.6%), and more held layers by 0.04 eV (2.3%), where the percentages are of those energies' mean size.", "method": "Plane-wave PAW DFT in our DFT code. rev-vdW-DF2 made the structures and vibrations, from starts that learned potentials proposed, and r²SCAN+rVV10, optB88-vdW and RPBE are single points on those structures. optB88-vdW is close kin to rev-vdW-DF2, so their agreement shows little, and RPBE has no dispersion, so it binds large fragments too weakly. A star marks what is adsorbed. Each fragment is alone in its cell on a clean face, where a film that grows is crowded and rough. Energies are electronic, with no zero-point energy unless they say so. The slab is Al66Ta18, with its lowest 48 atoms held, in a cell of 1.40 nm² by 25 Å, with a dipole correction. Its k-mesh is 2×2 shifted for structures and 3×3 for energies, which are extrapolated from a Gaussian smearing of 0.2 eV. Each energy had a search for lower electronic states. rev-vdW-DF2's also tested for a magnet, and the other methods have spin only where it found one. Wavenumbers are with the slab held still, so by the reduced mass the stretch of a bond to one of its atoms is too low, by up to about half where that atom is much the lighter. Reactants and products are each at their lowest found, and apart, from runs that aren't among those timed here. Atoms count as bonded within 1.22 times the sum of their covalent radii plus 0.1 Å, and hollows of different stacking aren't told apart.", "search": "The learned potential PET-MAD began 18 scans and 40 guesses with the bonds half made, and refined the lowest, which it also tried at 24 other places. Another learned potential climbed from 32 copies of the lowest tops. DFT tried 1 of the lowest paths, and a lower one may exist. Moves between sites and conformers are taken to be faster than the step. One calculator jumped between all these structures, which is the likely cause of any warning on its trajectory's energy.", "known_errors": ["Against 15 barriers of small molecules on Ru, Rh, Ir and NiAl, derived from measurements (three are those of functionals that match molecular beams, one of them RPBE), the mean absolute error was 0.41 eV (46% of the mean size) in rev-vdW-DF2, 0.50 (55%) in r²SCAN+rVV10, 0.35 (39%) in optB88-vdW and 0.16 (18%) in RPBE. On average rev-vdW-DF2 put the 7 from the gas 0.56 eV (77%) too low, the 5 splittings on the surface 0.29 eV (31%) too low and the 3 recombinations 0.28 eV (22%) too high. In rev-vdW-DF2, 29 differences between them of over 0.2 eV (0.87 on average) were 58% off, and 86% had the right sign. So rev-vdW-DF2 missed our pass mark (0.2 eV and 25%, with differences under 50% off and 85% right in sign). RPBE met it. Trends between faces are barely tested. No measured case had a halogen, a precursor or a large ligand, or was on Mo or a silicide.", "A random 162 steps were searched again on PET-MAD alone, about three times as hard and from another seed. In rev-vdW-DF2 its top was over 0.1 eV lower (about 14% of a typical barrier) in 24, and that much higher in 11. Only 10 of the lower ones were converged saddles that lead to the products, and those were at most 0.5 eV lower.", "As a test of the program alone, VASP made r²SCAN+rVV10 single points on the same structures for 1099 steps of smaller fragments without spin. Its barriers differed from our DFT code's by a mean 0.004 eV (0.6% of their mean size), and by at most 0.03."], "outcome": "The top is a saddle that was converged on DFT's forces, with a negative curvature along its mode. DFT relaxations from its two sides gave the structures before and after it. Those could stop at 0.05 eV/Å, so either may be a shelf and no true minimum.", "top_above_the_reactants_eV": {"rev-vdW-DF2": 1.55, "r²SCAN+rVV10": 1.6, "optB88-vdW": 1.64, "RPBE": 1.79, "range": "0.24 eV, 15% of their mean size (0.09 eV without RPBE)"}, "reaction_energy_eV": {"rev-vdW-DF2": 1.07, "r²SCAN+rVV10": 1.14, "optB88-vdW": 1.08, "RPBE": 1.28, "range": "0.21 eV, 18% of their mean size (0.07 eV without RPBE)", "signs": "agree"}, "rates": {"about": "By transition-state theory, at kT/h over the highest in free energy of the top and the two sides, with no tunnelling, diffusion or count of equivalent paths. Where two fragments meet, a constant is per site, and is to be multiplied by both coverages. The adsorbate's atoms vibrate harmonically on a rigid slab, with imaginary modes and those under 50 cm⁻¹ raised to that, which understates the entropy of what is loosely bound.", "°C": [200, 300, 400], "forward": {"rev-vdW-DF2_zero_point_change_to_the_top_eV": -0.18, "rev-vdW-DF2_prefactor_over_the_top_at_300_°C_per_s": "2.8e+12", "log10_rate_constant_per_s": {"rev-vdW-DF2": [-2.2, 0.4, 2.2], "r²SCAN+rVV10": [-2.7, 0.0, 1.9], "optB88-vdW": [-3.2, -0.5, 1.5], "RPBE": [-4.8, -1.8, 0.4], "range": [2.6, 2.2, 1.8], "range_without_RPBE": [1.0, 0.9, 0.7]}}, "backward": {"rev-vdW-DF2_zero_point_change_to_the_top_eV": -0.01, "rev-vdW-DF2_prefactor_over_the_top_at_300_°C_per_s": "9.0e+12", "log10_rate_constant_per_s": {"rev-vdW-DF2": [7.9, 8.8, 9.5], "r²SCAN+rVV10": [8.1, 9.0, 9.6], "optB88-vdW": [7.1, 8.1, 8.9], "RPBE": [7.6, 8.6, 9.3], "range": [1.0, 0.9, 0.7], "range_without_RPBE": [1.0, 0.9, 0.7]}}}, "in_rev-vdW-DF2": {"apart": {"CH2OH*": "C to 1 Al; O to 1 Al", "CHOH*": "C to 2 Al and 1 Ta; O to 1 Al", "H*": "H to 2 Al"}, "along_the_path": {"before": {"eV_against_the_top_on_the_structures_mesh": -1.48, "parting_C1–H3_Å": 1.1, "bonded": "C to 1 Al; O to 1 Al"}, "top": {"eV_against_the_top_on_the_structures_mesh": 0.0, "parting_C1–H3_Å": 1.68, "bonded": "C to 2 Al and 1 Ta; H to 1 Ta; O to 1 Al"}, "after": {"eV_against_the_top_on_the_structures_mesh": -0.22, "parting_C1–H3_Å": 2.36, "bonded": "C to 2 Al and 1 Ta; H to 2 Al and 1 Ta; O to 1 Al"}}, "at_the_top": {"bonds_to_the_slab_Å": {"C1–Al(s)": [1.98, 2.49], "C1–Ta(s)": [2.46], "H3–Ta(s)": [1.87], "O4–Al(s)": [1.94]}, "own_bonds_Å": {"C1–H2": 1.1, "C1–O4": 1.52, "O4–H5": 0.98}, "bader_charge_e": -1.67, "bader_charges_e": {"C1": -0.63, "H2": 0.03, "H3": -0.44, "O4": -1.18, "H5": 0.55}, "work_function_eV": {"clean": 4.01, "with_it": 3.79}, "d_band_centre_of_the_bonded_atoms_when_clean_eV": 0.47, "largest_move_of_a_slab_atom_Å": 0.17, "wavenumbers_cm-1": "832i 150 212 315 384 453 510 640 724 891 1094 1229 1537 2969 3435", "structure_Å": "C1 0.00 0.00 1.08; H2 -0.51 0.57 1.87; H3 0.62 1.49 0.61; O4 1.24 -0.59 1.73; H5 1.82 0.14 2.04; Ta(s) 0.35 0.95 -1.16; Al(s) 1.86 -1.26 0.02; Al(s) -1.11 -1.28 0.07"}}, "run_times": ["a search for a fragment's poses with the learned potential PET-MAD (89 atoms): 456 s on 16 vCPUs (Intel Xeon).", "a search for a step's saddles with the learned potential PET-MAD (89 atoms): 1,199 s on 16 vCPUs (AMD EPYC).", "rev-vdW-DF2 search for a saddle and its ends in our DFT code, with the learned potential PET-MAD choosing the steps (89 atoms): 497 s on 16 vCPUs (AMD EPYC).", "rev-vdW-DF2 relaxation of a slab in our DFT code (84 atoms): 35 s on 16 vCPUs (AMD EPYC).", "rev-vdW-DF2 single point on a slab in our DFT code, with a search for lower electronic states, 3 runs (84 to 89 atoms): 18 to 240 s each on 16 vCPUs (AMD EPYC).", "r²SCAN+rVV10 single point on a slab in our DFT code, with a search for lower electronic states, 2 runs (84 to 89 atoms): 126 to 135 s each on 16 vCPUs (AMD EPYC).", "optB88-vdW single point on a slab in our DFT code, with a search for lower electronic states, 2 runs (84 to 89 atoms): 29 to 78 s each on 16 vCPUs (AMD EPYC, Intel Xeon).", "RPBE single point on a slab in our DFT code, with a search for lower electronic states, 2 runs (84 to 89 atoms): 28 to 37 s each on 16 vCPUs (AMD EPYC).", "searches for saddles and their ends with a learned potential, and not DFT (89 atoms): 31 s on one shared H100.", "rev-vdW-DF2 force constants of an adsorbate by finite differences in our DFT code (89 atoms): 1,149 s on 16 vCPUs (Intel Xeon)."]}